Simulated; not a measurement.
{"formula": "ZrO2", "space_group": "Pnma", "property": "large polarons", "method": {"name": "r²SCAN, by Fröhlich's model and Feynman's solution of it, from the band masses, the Born charges and the vibrations at Γ", "program": "dft", "known_error": "In our tests on six simple semiconductors and halides, the electrons' coupling lay within 20% of the value that follows from measurements in five (listed by Devreese, arXiv:cond-mat/0004497) and was half of it in CuCl (whose measured phonon we took from memory), and holes, edges of d or f bands and compounds of Pb, Bi or Po weren't tested."}, "notes": ["Masses are in electron masses, at the polar phonons' energy from each band edge, and α is the Fröhlich coupling. The model leaves out short-range forces, which can trap a carrier whatever its α.", "Here k is in the reciprocal vectors of the cell that is given.", "The remaining notes are on the crystal's structure and ground state.", "A real form can lie above another if it is made at high pressure or temperature. DFT can also misrank two forms, as r²SCAN puts rutile above anatase, and hcp Co above bcc.", "The gap in r²SCAN is typically 20 to 30% too narrow, by our tests."], "caution": "Some of these results are doubtful; see the notes after them.", "values": {"electron_frohlich_coupling": 3.44, "electron_polaron_binding_meV": 300, "electron_polaron_mass_m_e": null, "hole_frohlich_coupling": 3.01, "hole_polaron_binding_meV": 262, "hole_polaron_mass_m_e": 4.6, "mean_longitudinal_polar_phonon_meV": 83}, "structure": {"cell": {"a": 7.677, "b": 3.446, "c": 5.418}, "sites": [["Zr", "4c", 0.1693, 0.25, 0.1446], ["O", "4c", 0.3565, 0.25, 0.8703], ["O", "4c", 0.3901, 0.25, 0.392]], "relaxed_in": "r²SCAN", "starting_structure": "a calculated one from the Alexandria database"}, "ground_state": {"method": "r²SCAN", "program": "dft", "energy_above_hull_meV_per_atom": 27, "magnetic_order": "none"}, "notes_on_the_results": {"notes": ["ε∞ is 4.69 and ε₀ is 17.3, and 1/ε∞ − 1/ε₀, as a mean over directions, is 0.155. The longitudinal polar modes that screen most lie between 69 and 89 meV.", "Electrons, at Γ: the conductivity mass is 3.1, and α uses ⟨√m⟩² = 3.0. Summed over the polar modes, α is 3.44, and with a mean phonon of 83 meV the length √(ħ/2mω) is 3.9 Å. The polaron is bound by 300 meV, and its mass is 9.8. With the band's anisotropy, the coupling adds to the polaron's mass, to first order, as α = 4.89 would in a round band. By direction and band, the masses run from about 1.1 to 10 or more, so one mass stands for them only roughly. So heavy a carrier, with so short a length, may really be a small polaron, which this model doesn't describe. Many carriers would lie further from the edge than the band was followed, so the conductivity mass and the polaron's mass are rough. The band is no ellipsoid, and by a rough estimate its warping could change the polaron's mass by over a fifth. So the polaron's mass counts as no value. Another valley at a point near k = (0.01, 0.29, 0.41), 0.06 eV further from the gap, is left out. By another interpolation of the bands, summed over the whole zone with any other valleys, the conductivity mass is about 3.5 instead.", "Holes, at a point near k = (0, 0.39, 0): the conductivity mass is 2.3, and α uses ⟨√m⟩² = 2.3. Summed over the polar modes, α is 3.01, and with a mean phonon of 83 meV the length √(ħ/2mω) is 4.4 Å. The polaron is bound by 262 meV, and its mass is 4.6. So heavy a carrier, with so short a length, may really be a small polaron, which this model doesn't describe.", "Each band within 0.12 eV of an edge is calculated out to 0.4 Å⁻¹ from it, and interpolated smoothly between the calculated directions. The conductivity mass is from the carriers' mean squared speed in those bands, by Boltzmann's weights. Their kT is set to two fifths of the phonons' energy, so that a parabolic band's current would be carried at that energy.", "For the coupling and the range of masses, a band is taken as a parabola in each direction, which understates α and the polaron's mass where it flattens further out. Where it doesn't reach the phonons' energy, the parabola is fitted where it comes nearest to that, and is rough. In the coupling, a split-off band counts by its Boltzmann factor at 300 K, or is left out if it's over 0.04 eV away and flat in some direction. A polaron's mass is the conductivity mass times the factor that Feynman's whole solution gives for the ellipsoid that best fits its band.", "The remaining notes are on the crystal's structure and ground state.", "The crystal lies 27 meV per atom above another structure of this formula, a measured one (COD 2300296) in space group P2_1/c."]}, "run_times": {"this_property": ["r²SCAN DFPT Γ-point phonons, permittivity and Born charges with their ground state (12 atoms, 60 k-points, further k-points of its own for the field's response): 22 s on 16 vCPUs (Intel Xeon).", "r²SCAN single point with band energies, 6 runs (12 atoms, 60 k-points): from 7 s (bands at 1 k-point) to 17 s (bands at 99 k-points) on 4 vCPUs (Intel Xeon), summing to 64 s.", "r²SCAN single point with band energies (12 atoms, 60 k-points, bands at 15 k-points): 10 s on 4 vCPUs (Intel Xeon).", "Together these used 11 vCPU-minutes."]}}